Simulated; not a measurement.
{"step": "Al(C2H5)2Cl* → Al(C2H5)2* + Cl*", "face": "CoAl(110)", "about": "Part of a network of reactions for the thermal atomic layer deposition of CoAl on itself. The slab was cut from the crystal at rev-vdW-DF2's lattice (a = 2.839 Å), and is 6.2 Å thick, with its lowest 50% of atoms held and Al and Co outermost. It's the face that NiAl and RhAl have lowest in rev-vdW-DF2, and its surface energy is 5% above that of CoAl's own lowest, (210), at the middle of the film's range of chemical potentials. In rev-vdW-DF2's tests of this slab with Cl, CO and an adatom, a finer k-mesh than the energies' moved an energy of adsorption by up to 0.02 eV (0.8%), a wider cell (where the site was the same) by 0.006 eV (0.3%), and more held layers by 0.04 eV (1.9%), where the percentages are of those energies' mean size. The clean slab has no moment in rev-vdW-DF2, but r²SCAN+rVV10 has a magnetic state that is 41 meV an atom lower, which isn't used.", "method": "Plane-wave PAW DFT in our DFT code. rev-vdW-DF2 made the structures and vibrations, from starts that learned potentials proposed, and r²SCAN+rVV10, optB88-vdW and RPBE are single points on those structures. optB88-vdW is close kin to rev-vdW-DF2, so their agreement shows little, and RPBE has no dispersion, so it binds large fragments too weakly. A star marks what is adsorbed. Each fragment is alone in its cell on a clean face, where a film that grows is crowded and rough. Energies are electronic, with no zero-point energy unless they say so. The slab is Al32Co32, with its lowest 32 atoms held, in a cell of 0.91 nm² by 25 Å, with a dipole correction. Its k-mesh is 2×2 shifted for structures and 3×3 shifted for energies, which are extrapolated from a Gaussian smearing of 0.2 eV. Each energy had a search for lower electronic states. rev-vdW-DF2's also tested for a magnet, and the other methods have spin only where it found one. Wavenumbers are with the slab held still, so by the reduced mass the stretch of a bond to one of its atoms is too low, by up to about half where that atom is much the lighter. Reactants and products are each at their lowest found, and apart, from runs that aren't among those timed here. Free molecules and solids were relaxed in rev-vdW-DF2 too, in cells and meshes of their own, and each method has one cutoff for them and the slab. Atoms count as bonded within 1.22 times the sum of their covalent radii plus 0.1 Å, and hollows of different stacking aren't told apart.", "search": "The learned potential PET-MAD began 18 scans and 40 guesses with the bonds half made, and refined the lowest, which it also tried at 24 other places. Another learned potential climbed from 32 copies of the lowest tops. DFT tried 4 of the lowest paths, and a lower one may exist. Moves between sites and conformers are taken to be faster than the step. One calculator jumped between all these structures, which is the likely cause of any warning on its trajectory's energy.", "known_errors": ["Against 15 barriers of small molecules on Ru, Rh, Ir and NiAl, derived from measurements (three are those of functionals that match molecular beams, one of them RPBE), the mean absolute error was 0.41 eV (46% of the mean size) in rev-vdW-DF2, 0.50 (55%) in r²SCAN+rVV10, 0.35 (39%) in optB88-vdW and 0.16 (18%) in RPBE. On average rev-vdW-DF2 put the 7 from the gas 0.56 eV (77%) too low, the 5 splittings on the surface 0.29 eV (31%) too low and the 3 recombinations 0.28 eV (22%) too high. In rev-vdW-DF2, 29 differences between them of over 0.2 eV (0.87 on average) were 58% off, and 86% had the right sign. So rev-vdW-DF2 missed our pass mark (0.2 eV and 25%, with differences under 50% off and 85% right in sign). RPBE met it. Trends between faces are barely tested. No measured case had a halogen, a precursor or a large ligand, or was on Mo or a silicide.", "In all 26 whole reactions that were checked against tabulated enthalpies (of metal halides, carbonyls and RuO₄), all four methods put the way from the gaseous precursor to the film too far uphill, by a mean 1.6 to 1.9 eV a molecule (47% to 57% of the mean size). Their spread doesn't show this error, and how it's shared among the steps is unknown.", "A random 162 steps were searched again on PET-MAD alone, about three times as hard and from another seed. In rev-vdW-DF2 its top was over 0.1 eV lower (about 14% of a typical barrier) in 24, and that much higher in 11. Only 10 of the lower ones were converged saddles that lead to the products, and those were at most 0.5 eV lower.", "As a test of the program alone, VASP made r²SCAN+rVV10 single points on the same structures for 1099 steps of smaller fragments without spin. Its barriers differed from our DFT code's by a mean 0.004 eV (0.6% of their mean size), and by at most 0.03."], "outcome": "The top is a saddle that was converged on DFT's forces, with a negative curvature along its mode. DFT relaxations from its two sides gave the structures before and after it. Those could stop at 0.05 eV/Å, so either may be a shelf and no true minimum.", "top_above_the_reactants_eV": {"rev-vdW-DF2": 0.02, "r²SCAN+rVV10": 0.06, "optB88-vdW": 0.02, "RPBE": -0.13, "range": "0.19 eV, of values near zero (0.04 eV without RPBE)"}, "top_above_the_free_molecule_eV": {"rev-vdW-DF2": -1.75, "r²SCAN+rVV10": -1.93, "optB88-vdW": -1.74, "RPBE": -0.53, "range": "1.40 eV, 94% of their mean size (0.19 eV without RPBE)", "signs": "agree"}, "reaction_energy_eV": {"rev-vdW-DF2": -0.32, "r²SCAN+rVV10": -0.5, "optB88-vdW": -0.19, "RPBE": -0.27, "range": "0.31 eV, 97% of their mean size (0.31 eV without RPBE)", "signs": "agree"}, "rates": {"about": "By transition-state theory, at kT/h over the highest in free energy of the top and the two sides, with no tunnelling, diffusion or count of equivalent paths. Where two fragments meet, a constant is per site, and is to be multiplied by both coverages. The adsorbate's atoms vibrate harmonically on a rigid slab, with imaginary modes and those under 50 cm⁻¹ raised to that, which understates the entropy of what is loosely bound.", "°C": [200, 300, 400], "forward": {"rev-vdW-DF2_zero_point_change_to_the_top_eV": 0.03, "rev-vdW-DF2_prefactor_over_the_top_at_300_°C_per_s": "7.0e+12", "log10_rate_constant_per_s": {"rev-vdW-DF2": [12.4, 12.5, 12.5], "r²SCAN+rVV10": [11.9, 12.1, 12.2], "optB88-vdW": [12.3, 12.4, 12.5], "RPBE": [13.0, 13.1, 13.1], "range": [1.1, 1.0, 0.9], "range_without_RPBE": [0.5, 0.4, 0.3]}}, "backward": {"rev-vdW-DF2_zero_point_change_to_the_top_eV": -0.01, "rev-vdW-DF2_prefactor_over_the_top_at_300_°C_per_s": "1.5e+13", "log10_rate_constant_per_s": {"rev-vdW-DF2": [9.7, 10.3, 10.8], "r²SCAN+rVV10": [7.4, 8.4, 9.1], "optB88-vdW": [11.0, 11.4, 11.7], "RPBE": [10.9, 11.4, 11.8], "range": [3.6, 3.0, 2.7], "range_without_RPBE": [3.6, 3.0, 2.6]}}, "from_the_gas": {"about": "Of an ideal gas that is trapped at every collision, and then either leaves or takes this step, on 15 sites a nm².", "collisions_per_site_and_s_at_10_Pa": [7400.0, 6700.0, 6200.0], "log10_chance_per_collision": {"rev-vdW-DF2": [0.0, 0.0, 0.0], "r²SCAN+rVV10": [0.0, 0.0, 0.0], "optB88-vdW": [0.0, 0.0, 0.0], "RPBE": [-0.9, -1.4, -1.8], "range": [0.9, 1.4, 1.8], "range_without_RPBE": [0.0, 0.0, 0.0]}}}, "in_rev-vdW-DF2": {"apart": {"Al(C2H5)2Cl*": "Al to 1 Al and 1 Co; Cl to 1 Co", "Al(C2H5)2*": "Al to 2 Al and 2 Co; C to 1 Co", "Cl*": "Cl to 1 Al and 2 Co"}, "along_the_path": {"before": {"eV_against_the_top_on_the_structures_mesh": 0.0, "parting_Al1–Cl16_Å": 2.44, "bonded": "Al to 2 Al and 2 Co; Cl to 1 Co"}, "top": {"eV_against_the_top_on_the_structures_mesh": 0.0, "parting_Al1–Cl16_Å": 2.5, "bonded": "Al to 2 Al and 2 Co; Cl to 1 Co"}, "after": {"eV_against_the_top_on_the_structures_mesh": -0.18, "parting_Al1–Cl16_Å": 3.34, "bonded": "Al to 2 Al and 2 Co; Cl to 1 Al and 2 Co"}}, "at_the_top": {"bonds_to_the_slab_Å": {"Al1–Co(s)": [2.52, 2.79], "Al1–Al(s)": [2.91, 3.0], "Cl16–Co(s)": [2.3]}, "own_bonds_Å": {"Al1–C2": 2.01, "C2–C5": 1.53, "Al1–C9": 2.0, "C9–C12": 1.53, "Al1–Cl16": 2.5}, "bader_charge_e": -0.07, "bader_charges_e": {"Al1": 2.01, "C2": -0.64, "C5": 0.03, "C9": -0.63, "C12": 0.03, "Cl16": -0.68}, "work_function_eV": {"clean": 5.0, "with_it": 4.93}, "d_band_centre_of_the_bonded_atoms_when_clean_eV": -0.72, "largest_move_of_a_slab_atom_Å": 0.13, "wavenumbers_cm-1": "16i 39 46 68 69 83 97 124 128 131 152 193 214 228 263 301 503 556 589 605 877 894 926 930 975 979 1141 1146 1199 1208 1355 1359 1375 1383 1426 1443 1445 1450 2886 2892 2894 2921 2922 2925 2948 2973 2975 2993", "structure_Å": "Al1 0.00 0.00 2.09; C2 -1.38 1.02 3.13; H3 -1.58 0.35 4.00; H4 -2.36 1.13 2.63; C5 -0.88 2.38 3.62; H6 -1.59 2.87 4.31; H7 -0.74 3.08 2.77; H8 0.09 2.30 4.14; C9 1.60 -0.55 3.16; H10 2.29 0.31 3.16; H11 2.16 -1.37 2.66; C12 1.25 -0.96 4.60; H13 2.15 -1.21 5.19; H14 0.72 -0.16 5.14; H15 0.60 -1.85 4.62; Cl16 -1.18 -2.21 2.08; Al(s) -1.78 0.92 -0.02; Al(s) 1.53 -1.42 -0.06; Co(s) -0.99 -1.45 -0.08; Co(s) 0.69 0.89 -0.16"}}, "notes": ["No barrier was sought between the gas and its adsorbed state.", "In RPBE the top lies below the reactants or the products, so the barrier is only the rise to the higher of those."], "run_times": ["a search for a fragment's poses with the learned potential PET-MAD (80 atoms): 575 s on 16 vCPUs (Intel Xeon).", "a search for a step's saddles with the learned potential PET-MAD (80 atoms): 606 s on 16 vCPUs (Intel Xeon).", "rev-vdW-DF2 search for a saddle and its ends in our DFT code, with the learned potential PET-MAD choosing the steps, 2 runs (80 atoms): 201 to 767 s each on 16 vCPUs (AMD EPYC, Intel Xeon).", "rev-vdW-DF2 relaxation of a slab in our DFT code (64 atoms): 17 s on 16 vCPUs (AMD EPYC).", "rev-vdW-DF2 single point on a slab in our DFT code, with a search for lower electronic states, 3 runs (64 to 80 atoms): 11 to 272 s each on 16 vCPUs (AMD EPYC).", "r²SCAN+rVV10 single point on a slab in our DFT code, with a search for lower electronic states, 2 runs (64 to 80 atoms): 66 to 88 s each on 16 vCPUs (AMD EPYC).", "optB88-vdW single point on a slab in our DFT code, with a search for lower electronic states, 2 runs (64 to 80 atoms): 23 to 33 s each on 16 vCPUs (AMD EPYC).", "RPBE single point on a slab in our DFT code, with a search for lower electronic states, 2 runs (64 to 80 atoms): 18 to 22 s each on 16 vCPUs (AMD EPYC).", "searches for saddles and their ends with a learned potential, and not DFT (80 atoms): 29 s on one shared H100.", "rev-vdW-DF2 force constants of an adsorbate by finite differences in our DFT code, 3 runs (80 atoms): 298 to 443 s each on 16 vCPUs (AMD EPYC, Intel Xeon)."]}